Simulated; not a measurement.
{"formula": "Zr6RuO", "space_group": "P-1", "property": "relaxed structure and formation energy", "method": {"name": "r²SCAN", "program": "dft", "known_error": "On alloys and other crystals with few anions or none in our tests, it missed measured formation enthalpies by 0.05 eV per atom and volumes by 1.5% on average. Its competing phases and elements may have used one too. Put on one zero, their energies agreed within 0.13 meV per atom in nine of ten, but about one magnetic run in fifty ended in another state."}, "notes": ["A learned potential took the relaxation's first steps, and DFT finished it. No distortion of lower symmetry was looked for, except any that an order of spins or orbitals brings, so the crystal may be unstable against one.", "The hull is built from a list of measured and predicted phases of these elements, in the same method. Most of those were relaxed by a learned potential and then loosely by DFT, which in a few left the potential's cell as it was.", "In our tests the cohesive energies of 22 transition metals missed by 0.4 eV per atom on average, and a compound carries its elements' errors in proportion.", "The states at the Fermi level are averaged over about 0.1 eV.", "A label such as Zr1 counts that element's sites, in the structure's order.", "The formation energy is relative to ω-Zr (lower in r²SCAN than its usual form), hcp Ru and O₂ molecules.", "Our list of phases has no other structure of this formula, so none was compared."], "structure": {"cell": {"a": 5.06, "b": 5.727, "c": 5.844, "alpha": 82.19, "beta": 66.29, "gamma": 89.6}, "sites": [["Zr", "2i", 0.098, 0.633, 0.762], ["Zr", "2i", 0.2611, 0.171, 0.4872], ["Zr", "2i", 0.4272, 0.7184, 0.1506], ["Ru", "1a", 0, 0, 0], ["O", "1h", 0.5, 0.5, 0.5]], "relaxed_in": "r²SCAN", "before_relaxation": {"source": "a calculated one from the Alexandria database", "space_group": "P-1", "cell": {"a": 5.082, "b": 5.747, "c": 5.873, "alpha": 81.99, "beta": 66.41, "gamma": 89.69}, "sites": [["Zr", "2i", 0.0967, 0.6309, 0.7602], ["Zr", "2i", 0.263, 0.1687, 0.4864], ["Zr", "2i", 0.4268, 0.7194, 0.1483], ["Ru", "1a", 0, 0, 0], ["O", "1h", 0.5, 0.5, 0.5]]}}, "values": {"formation_energy_eV_per_atom": -0.888, "energy_above_hull_meV_per_atom": 56, "cohesive_energy_eV_per_atom": 6.3, "band_gap_eV": 0.0, "states_at_fermi_level_per_eV_per_atom": 0.47, "unenhanced_sommerfeld_coefficient_mJ_per_K2_per_mol_of_atoms": 1.11, "density_g_per_cm3": 7.19, "volume_Å3_per_atom": 19.17, "magnetic_order": "none", "dimensions_of_bonding": 3, "is_polar": false, "nearest_neighbours_Å": {"Zr–O": 2.2, "Zr–Ru": 2.61}, "neighbours": {"Zr1": "1 O at 2.20 Å, 1 Ru at 2.61 Å and 10 Zr at 2.77 to 3.39 Å", "Zr2": "1 O at 2.27 Å, 1 Ru at 2.78 Å and 11 Zr at 2.89 to 3.38 Å", "Zr3": "1 O at 2.40 Å, 2 Ru at 3.02 and 3.07 Å and 12 Zr at 3.17 to 3.39 Å", "Ru": "8 Zr at 2.61 to 3.07 Å [cube]", "O": "6 Zr (2 at 2.20, 2 at 2.27 and 2 at 2.40 Å) [OZr₆ octahedron]"}, "lowest_mixture_of_other_formulas": [{"formula": "Zr6O", "space_group": "P-31c", "share_of_atoms": 0.583, "formation_energy_eV_per_atom": -0.875, "structure_is_by_analogy": true}, {"formula": "ZrRu", "space_group": "Pm-3m", "share_of_atoms": 0.25, "formation_energy_eV_per_atom": -0.72, "structure_is_from": "the Materials Project"}, {"formula": "Zr3O", "space_group": "R-3c", "share_of_atoms": 0.167, "formation_energy_eV_per_atom": -1.52, "structure_is_from": "the Materials Project"}], "energy_above_that_mixture_meV_per_atom": 56}, "notes_on_the_results": {"notes": ["No lower state came from starting with parallel spins."]}, "run_times": {"relaxation_and_ground_state": ["The learned potential PET-MAD, first guess at the structure, which DFT may not use (8 atoms): 12 s on 4 vCPUs (AMD EPYC).", "r²SCAN single point, 2 runs (8 atoms): 12 s (64 k-points, spin-polarised) and 13 s (210 k-points, light settings) on 4 vCPUs (AMD EPYC).", "r²SCAN single point, 3 runs (8 atoms): from 10 s (210 k-points, spin-polarised, light settings) to 14 s (640 k-points) on 16 vCPUs (AMD EPYC), summing to 34 s.", "r²SCAN relaxation (8 atoms, 288 k-points, 7 steps): 16 s on 16 vCPUs (AMD EPYC).", "r²SCAN single point with band energies (8 atoms, 336 k-points, bands at 775 k-points): 16 s on 16 vCPUs (AMD EPYC).", "Together these used 20 vCPU-minutes."]}}